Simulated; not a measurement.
{"formula": "Tl2BaPaSe4", "space_group": "P2/m", "property": "band gap", "method": {"name": "HSE06, without phonons or spin–orbit coupling", "program": "dft", "known_error": "We have no test on such magnets, and in our tests on four magnetic dioxides of actinides HSE06 missed the measured gap by 0.3 eV on average."}, "notes": ["The least direct gap is taken within one spin.", "Spin–orbit coupling, which is left out, may narrow this gap.", "In our tests on 202 insulators with thallium, it took 0.15 eV off the gap in the median, and up to 1.0.", "HSE06's band edges were sought on its k-mesh, at points where the ground state's bands lie at or near their edges, and where its own levels pointed to a narrower gap. So a place that symmetry doesn't fix is usually taken from those bands, and is only rough.", "HSE06 with spin–orbit coupling isn't set up here for magnets.", "Coordinates of k are in the reciprocal axes of the conventional cell.", "The remaining notes are on the crystal's structure and ground state.", "Few compounds of Pa have been made, so a missing competing phase is likelier than usual.", "A partly filled 5f shell has several states in r²SCAN, and a calculation can end in one that is up to 0.1 eV per atom above the lowest, with another gap and another ranking of the magnetic orders.", "r²SCAN puts the filled 5f levels of protactinium too high and the empty ones too low, which can close a gap, and then makes its magnetic order unreliable.", "r²SCAN+rVV10 can give a metal moments that are too large, or that the real one lacks, and can choose the wrong order."], "caution": "Some of these results are doubtful; see the notes after them.", "structure": {"cell": {"a": 7.832, "b": 4.343, "c": 7.982, "beta": 108.1}, "sites": [["Tl", "1a", 0, 0, 0], ["Tl", "1e", 0.5, 0.5, 0], ["Ba", "1f", 0, 0.5, 0.5], ["Pa", "1g", 0.5, 0, 0.5], ["Se", "2m", 0.2785, 0, 0.7181], ["Se", "2n", 0.2876, 0.5, 0.287]], "relaxed_in": "r²SCAN+rVV10", "starting_structure": "a calculated one from the Alexandria database"}, "values": {"band_gap_eV": 1.71, "gap_type": "between opposite spins", "valence_top_at": "zone-boundary point k = (0, 0, 0.5)", "conduction_bottom_at": "near k = (0.33, 0.33, −0.33)", "least_direct_gap_eV": 1.84, "least_direct_gap_at": "zone-boundary point k = (0, 0, 0.5)", "band_gap_with_spin_orbit_eV": null}, "ground_state": {"method": "r²SCAN+rVV10", "program": "dft", "energy_above_hull_meV_per_atom": 71, "band_gap_eV": 0.0, "band_gap_with_spin_orbit_eV": 0.0, "magnetic_order": "ferromagnetic", "kind_of_order_is_decided_in_this_method": false}, "notes_on_the_results": {"notes": ["The valence top is in the minority spin, and the conduction bottom in the other.", "HSE06's state is the lower of two that were found with the d or f orbitals filled differently, by 15 meV per atom.", "The structure was relaxed as a metal's, since r²SCAN+rVV10 leaves it no gap.", "The remaining notes are on the crystal's structure and ground state.", "The ground state's moments on protactinium are the spins alone, without the orbital moments that spin–orbit coupling brings. The real moments on protactinium, and their order, may be quite different, or they may vanish.", "The magnetic order is undecided, since the lowest states are too close to rank with confidence.", "Spin–orbit coupling takes the ground state's density of states at the Fermi level from 0.21 to 0.39 per eV per atom."]}, "run_times": {"this_property": ["HSE06 single point with band energies, 2 runs (8 atoms, 54 k-points, bands at 8 k-points, spin-polarised): 7.5 to 9.4 min each on 16 vCPUs (Intel Xeon).", "PBEsol+U single point, 2 runs (8 atoms, 12 k-points, spin-polarised): 14 to 81 s each on 4 vCPUs (Intel Xeon).", "PBEsol+U search for the lowest filling of the orbitals (8 atoms, 12 k-points, spin-polarised, light settings): 2.8 min on 4 vCPUs (Intel Xeon).", "Together these used 4.8 vCPU-hours."]}}